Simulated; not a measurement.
{"formula": "Ti2NbP", "space_group": "Pnma", "property": "plasma frequency and Fermi velocity", "method": {"name": "r²SCAN", "program": "The DFT code and BoltzTraP2 26.3.1", "known_error": "In our tests on 28 metals, its plasma frequencies missed the measured ones by 13% in the median and were mostly too high, most of all in the magnets Fe and FeSn, at 1.7 and 2.6 times the measured."}, "notes": ["BoltzTraP2 interpolated the bands from 980 irreducible k-points. The sums over the Fermi surface are at 300 K, without spin–orbit coupling. The plasma frequency is Drude's, unscreened. All electrons are taken to have one mean free path λ, which isn't calculated. Correlations that make electrons heavier are left out."], "values": {"plasma_frequency_eV": 2.41, "rms_fermi_velocity_1e5_m_per_s": 2.42, "resistivity_times_mean_free_path_1e-16_ohm_m2": 21.7, "lowest_plasma_frequency_eV": 2.38, "highest_plasma_frequency_eV": 2.42, "resistivity_times_mean_free_path_along_best_axis_1e-16_ohm_m2": 21.0, "resistivity_times_mean_free_path_along_worst_axis_1e-16_ohm_m2": 23.1}, "structure": {"cell": {"a": 6.372, "b": 7.698, "c": 5.099}, "sites": [["Ti", "8d", 0.1908, 0.0428, 0.1309], ["Nb", "4c", 0.0228, 0.25, 0.6119], ["P", "4c", 0.3947, 0.25, 0.4048]], "relaxed_in": "r²SCAN", "starting_structure": "a calculated one from the Alexandria database"}, "ground_state": {"method": "r²SCAN", "program": "dft", "energy_above_hull_meV_per_atom": 16, "magnetic_order": "none"}, "notes_on_the_results": {"notes": ["The plasma frequency is 2.42 eV along b, 2.42 along c and 2.38 along a, with a root mean square of 2.41. On their own k-mesh, these sums have 0.59 states per eV and atom at the Fermi level.", "The resistivity times λ is 21.0 × 10⁻¹⁶ Ω m² along b, 21.1 along c and 23.1 along a, with a harmonic mean of 21.7.", "The remaining notes are on the crystal's structure and ground state.", "The crystal lies 16 meV per atom above another structure of this formula, one built by analogy with a form of HfTi₂P, in space group Cmcm."]}, "run_times": {"this_property": ["r²SCAN single point with band energies, 7 runs (16 atoms, 180 k-points): from 12 s (bands at 63 k-points) to 48 s (bands at 980 k-points) on 16 vCPUs (AMD EPYC), summing to 2.7 min.", "BoltzTraP2, band interpolation and Boltzmann transport, 4 runs (16 atoms): from 3 s (7 bands, 63 irreducible k-points) to 6 s (8 bands, 980 irreducible k-points) on 4 vCPUs (Intel Xeon), summing to 16 s.", "Together these used 45 vCPU-minutes."]}}